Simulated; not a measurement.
{"formula": "ZnC2O4·2H2O", "space_group": "C2/c", "property": "shifts of the vibrations at Γ with pressure", "method": {"name": "harmonic modes at Γ, from force constants by displacements in r²SCAN+rVV10, in cells with 2% less and more volume, with the shape and atoms relaxed", "program": "The DFT code, with our own scripts for the modes and their slopes", "known_error": "In our tests on 14 insulators without moments, half of 62 measured slopes, all under 10 cm⁻¹ per GPa, were met within 0.4, and nine in ten within 1.1."}, "notes": ["A Grüneisen parameter is −d ln ν/d ln V, and a slope is that times the frequency over the bulk modulus, both at zero pressure and 0 K.", "In our tests, two codes' Grüneisen parameters differed by up to 0.15 for lines above 170 cm⁻¹, and mostly by up to 0.4 for those from 90 to 150, and none under 90 was compared. For a line near 90 cm⁻¹ that pressure softens fast, they were −5.9 and −4.4.", "Polar modes are taken at their transverse frequencies.", "The cell's angles change too, so the axes' changes needn't add up to the volume's.", "The remaining notes are on the crystal's structure and ground state.", "The gap in r²SCAN+rVV10 is typically 20 to 30% too narrow, by our tests."], "caution": "The crystal's structure or ground state is in some doubt; see the notes after the results.", "values": {"highest_mode_slope_cm-1_per_GPa": -13.5, "highest_mode_gruneisen_parameter": -0.09, "least_gruneisen_parameter_of_modes_from_50_cm-1": null, "modes": [{"frequency_cm-1": 64, "symmetry": "Ag", "allowed_in": "Raman", "gruneisen_parameter": 0.6, "slope_cm-1_per_GPa": 1.8, "kinetic_energy_and_motion": "Zn 46%, O 39%"}, {"frequency_cm-1": 81, "symmetry": "Bg", "allowed_in": "Raman", "gruneisen_parameter": 1.2, "slope_cm-1_per_GPa": 4.3, "kinetic_energy_and_motion": "Zn 59%, O 33%"}, {"frequency_cm-1": 95, "symmetry": "Bg", "allowed_in": "Raman", "gruneisen_parameter": 0.4, "slope_cm-1_per_GPa": 1.6, "kinetic_energy_and_motion": "Zn 53%, O 34%"}, {"frequency_cm-1": 116, "symmetry": "Au", "allowed_in": "infrared", "gruneisen_parameter": -0.1, "slope_cm-1_per_GPa": -0.4, "kinetic_energy_and_motion": "O 87%; turns C₂O₄ groups"}, {"frequency_cm-1": 148, "symmetry": "Ag", "allowed_in": "Raman", "gruneisen_parameter": 2.4, "slope_cm-1_per_GPa": 15.6, "kinetic_energy_and_motion": "O 88%; turns C₂O₄ groups"}, {"frequency_cm-1": 152, "symmetry": "Bu", "allowed_in": "infrared", "gruneisen_parameter": 0.3, "slope_cm-1_per_GPa": 2.1, "kinetic_energy_and_motion": "Zn 44%, O 42%"}, {"frequency_cm-1": 157, "symmetry": "Bg", "allowed_in": "Raman", "gruneisen_parameter": 2.0, "slope_cm-1_per_GPa": 13.9, "kinetic_energy_and_motion": "O 77%"}, {"frequency_cm-1": 162, "symmetry": "Ag", "allowed_in": "Raman", "gruneisen_parameter": 0.8, "slope_cm-1_per_GPa": 5.4, "kinetic_energy_and_motion": "O 91%; shifts H₂O groups"}, {"frequency_cm-1": 168, "symmetry": "Au", "allowed_in": "infrared", "gruneisen_parameter": 0.6, "slope_cm-1_per_GPa": 4.4, "kinetic_energy_and_motion": "O 77%; shifts H₂O groups"}, {"frequency_cm-1": 177, "symmetry": "Bu", "allowed_in": "infrared", "gruneisen_parameter": 1.74, "slope_cm-1_per_GPa": 13.7, "kinetic_energy_and_motion": "O 92%; turns C₂O₄ groups"}, {"frequency_cm-1": 183, "symmetry": "Bg", "allowed_in": "Raman", "gruneisen_parameter": 0.1, "slope_cm-1_per_GPa": 0.8, "kinetic_energy_and_motion": "O 50%, Zn 34%"}, {"frequency_cm-1": 184, "symmetry": "Bu", "allowed_in": "infrared", "gruneisen_parameter": 0.07, "slope_cm-1_per_GPa": 0.6, "kinetic_energy_and_motion": "Zn 60%, O 29%"}, {"frequency_cm-1": 194, "symmetry": "Ag", "allowed_in": "Raman", "gruneisen_parameter": 0.49, "slope_cm-1_per_GPa": 4.2, "kinetic_energy_and_motion": "O 96%; bends C₂O₄ groups"}, {"frequency_cm-1": 196, "symmetry": "Au", "allowed_in": "infrared", "gruneisen_parameter": 0.75, "slope_cm-1_per_GPa": 6.5, "kinetic_energy_and_motion": "O 97%; bends C₂O₄ groups"}, {"frequency_cm-1": 200, "symmetry": "Bg", "allowed_in": "Raman", "gruneisen_parameter": 1.4, "slope_cm-1_per_GPa": 12.4, "kinetic_energy_and_motion": "O 73%, C 16%"}, {"frequency_cm-1": 203, "symmetry": "Au", "allowed_in": "infrared", "gruneisen_parameter": 0.07, "slope_cm-1_per_GPa": 0.6, "kinetic_energy_and_motion": "O 77%, H 15%; shifts H₂O groups"}, {"frequency_cm-1": 219, "symmetry": "Ag", "allowed_in": "Raman", "gruneisen_parameter": 0.7, "slope_cm-1_per_GPa": 6.8, "kinetic_energy_and_motion": "O 80%"}, {"frequency_cm-1": 235, "symmetry": "Bg", "allowed_in": "Raman", "gruneisen_parameter": 0.76, "slope_cm-1_per_GPa": 7.9, "kinetic_energy_and_motion": "O 84%; turns C₂O₄ groups"}, {"frequency_cm-1": 235, "symmetry": "Bu", "allowed_in": "infrared", "gruneisen_parameter": 0.67, "slope_cm-1_per_GPa": 7.0, "kinetic_energy_and_motion": "O 89%; turns C₂O₄ groups"}, {"frequency_cm-1": 249, "symmetry": "Bg", "allowed_in": "Raman", "gruneisen_parameter": 0.87, "slope_cm-1_per_GPa": 9.6, "kinetic_energy_and_motion": "O 80%; shifts H₂O groups"}, {"frequency_cm-1": 259, "symmetry": "Bu", "allowed_in": "infrared", "gruneisen_parameter": 1.53, "slope_cm-1_per_GPa": 17.5, "kinetic_energy_and_motion": "O 89%; shifts H₂O groups"}, {"frequency_cm-1": 263, "symmetry": "Bg", "allowed_in": "Raman", "gruneisen_parameter": 1.62, "slope_cm-1_per_GPa": 18.8, "kinetic_energy_and_motion": "O 90%; shifts H₂O groups"}, {"frequency_cm-1": 275, "symmetry": "Bu", "allowed_in": "infrared", "gruneisen_parameter": 0.83, "slope_cm-1_per_GPa": 10.2, "kinetic_energy_and_motion": "O 79%; shifts H₂O groups"}, {"frequency_cm-1": 277, "symmetry": "Ag", "allowed_in": "Raman", "gruneisen_parameter": 0.17, "slope_cm-1_per_GPa": 2.1, "kinetic_energy_and_motion": "O 53%, Zn 36%; stretches Zn–O"}, {"frequency_cm-1": 281, "symmetry": "Au", "allowed_in": "infrared", "gruneisen_parameter": 0.41, "slope_cm-1_per_GPa": 5.2, "kinetic_energy_and_motion": "O 44%, Zn 43%; stretches Zn–O"}, {"frequency_cm-1": 296, "symmetry": "Ag", "allowed_in": "Raman", "gruneisen_parameter": 0.29, "slope_cm-1_per_GPa": 3.8, "kinetic_energy_and_motion": "O 80%; shifts H₂O groups"}, {"frequency_cm-1": 309, "symmetry": "Au", "allowed_in": "infrared", "gruneisen_parameter": 0.11, "slope_cm-1_per_GPa": 1.5, "kinetic_energy_and_motion": "O 93%; shifts H₂O groups"}, {"frequency_cm-1": 337, "symmetry": "Bu", "allowed_in": "infrared", "gruneisen_parameter": 0.41, "slope_cm-1_per_GPa": 6.1, "kinetic_energy_and_motion": "O 73%, Zn 19%; shifts H₂O groups"}, {"frequency_cm-1": 338, "symmetry": "Bg", "allowed_in": "Raman", "gruneisen_parameter": 0.43, "slope_cm-1_per_GPa": 6.3, "kinetic_energy_and_motion": "O 74%, Zn 20%; shifts H₂O groups"}, {"frequency_cm-1": 449, "symmetry": "Ag", "allowed_in": "Raman", "gruneisen_parameter": 0.3, "slope_cm-1_per_GPa": 6.0, "kinetic_energy_and_motion": "O 95%; bends C₂O₄ groups"}, {"frequency_cm-1": 452, "symmetry": "Au", "allowed_in": "infrared", "gruneisen_parameter": 0.3, "slope_cm-1_per_GPa": 6.0, "kinetic_energy_and_motion": "O 97%; bends C₂O₄ groups"}, {"frequency_cm-1": 465, "symmetry": "Bu", "allowed_in": "infrared", "gruneisen_parameter": -0.46, "slope_cm-1_per_GPa": -9.4, "kinetic_energy_and_motion": "H 64%, C 19%, O 16%; turns H₂O groups"}, {"frequency_cm-1": 479, "symmetry": "Bg", "allowed_in": "Raman", "gruneisen_parameter": -0.04, "slope_cm-1_per_GPa": -0.8, "kinetic_energy_and_motion": "C 62%, O 30%; bends C₂O₄ groups"}, {"frequency_cm-1": 482, "symmetry": "Bu", "allowed_in": "infrared", "gruneisen_parameter": -0.26, "slope_cm-1_per_GPa": -5.5, "kinetic_energy_and_motion": "C 52%, O 24%, H 23%; bends C₂O₄ groups"}, {"frequency_cm-1": 507, "symmetry": "Bg", "allowed_in": "Raman", "gruneisen_parameter": null, "slope_cm-1_per_GPa": null, "kinetic_energy_and_motion": "H 80%; turns H₂O groups"}, {"frequency_cm-1": 537, "symmetry": "Ag", "allowed_in": "Raman", "gruneisen_parameter": 0.24, "slope_cm-1_per_GPa": 5.6, "kinetic_energy_and_motion": "O 86%; bends C₂O₄ groups"}, {"frequency_cm-1": 538, "symmetry": "Au", "allowed_in": "infrared", "gruneisen_parameter": 0.22, "slope_cm-1_per_GPa": 5.3, "kinetic_energy_and_motion": "O 82%; bends C₂O₄ groups"}, {"frequency_cm-1": 588, "symmetry": "Au", "allowed_in": "infrared", "gruneisen_parameter": 0.06, "slope_cm-1_per_GPa": 1.6, "kinetic_energy_and_motion": "H 78%, O 18%; turns H₂O groups"}, {"frequency_cm-1": 595, "symmetry": "Ag", "allowed_in": "Raman", "gruneisen_parameter": -0.03, "slope_cm-1_per_GPa": -0.7, "kinetic_energy_and_motion": "H 83%; turns H₂O groups"}, {"frequency_cm-1": 605, "symmetry": "Bu", "allowed_in": "infrared", "gruneisen_parameter": 0.14, "slope_cm-1_per_GPa": 3.7, "kinetic_energy_and_motion": "O 84%, C 16%; bends C₂O₄ groups"}, {"frequency_cm-1": 605, "symmetry": "Bg", "allowed_in": "Raman", "gruneisen_parameter": 0.15, "slope_cm-1_per_GPa": 4.0, "kinetic_energy_and_motion": "O 84%, C 16%; bends C₂O₄ groups"}, {"frequency_cm-1": 752, "symmetry": "Ag", "allowed_in": "Raman", "gruneisen_parameter": null, "slope_cm-1_per_GPa": null, "kinetic_energy_and_motion": "H 94%; turns H₂O groups"}, {"frequency_cm-1": 753, "symmetry": "Au", "allowed_in": "infrared", "gruneisen_parameter": null, "slope_cm-1_per_GPa": null, "kinetic_energy_and_motion": "H 94%; turns H₂O groups"}, {"frequency_cm-1": 779, "symmetry": "Bu", "allowed_in": "infrared", "gruneisen_parameter": 0.24, "slope_cm-1_per_GPa": 8.2, "kinetic_energy_and_motion": "O 56%, H 26%, C 18%; bends C₂O₄ groups"}, {"frequency_cm-1": 799, "symmetry": "Bg", "allowed_in": "Raman", "gruneisen_parameter": 0.27, "slope_cm-1_per_GPa": 9.6, "kinetic_energy_and_motion": "O 57%, H 26%, C 16%; bends C₂O₄ groups"}, {"frequency_cm-1": 842, "symmetry": "Ag", "allowed_in": "Raman", "gruneisen_parameter": 0.0, "slope_cm-1_per_GPa": -0.2, "kinetic_energy_and_motion": "C 81%; bends C₂O₄ groups"}, {"frequency_cm-1": 843, "symmetry": "Au", "allowed_in": "infrared", "gruneisen_parameter": -0.03, "slope_cm-1_per_GPa": -1.1, "kinetic_energy_and_motion": "C 82%; bends C₂O₄ groups"}, {"frequency_cm-1": 850, "symmetry": "Bu", "allowed_in": "infrared", "gruneisen_parameter": null, "slope_cm-1_per_GPa": null, "kinetic_energy_and_motion": "H 71%, O 23%; turns H₂O groups"}, {"frequency_cm-1": 853, "symmetry": "Bg", "allowed_in": "Raman", "gruneisen_parameter": null, "slope_cm-1_per_GPa": null, "kinetic_energy_and_motion": "H 77%, O 19%; turns H₂O groups"}, {"frequency_cm-1": 861, "symmetry": "Bu", "allowed_in": "infrared", "gruneisen_parameter": null, "slope_cm-1_per_GPa": null, "kinetic_energy_and_motion": "H 95%; turns H₂O groups"}, {"frequency_cm-1": 867, "symmetry": "Au", "allowed_in": "infrared", "gruneisen_parameter": 0.54, "slope_cm-1_per_GPa": 20.9, "kinetic_energy_and_motion": "H 76%; turns H₂O groups"}, {"frequency_cm-1": 872, "symmetry": "Bg", "allowed_in": "Raman", "gruneisen_parameter": null, "slope_cm-1_per_GPa": null, "kinetic_energy_and_motion": "H 89%; turns H₂O groups"}, {"frequency_cm-1": 886, "symmetry": "Ag", "allowed_in": "Raman", "gruneisen_parameter": 0.49, "slope_cm-1_per_GPa": 19.2, "kinetic_energy_and_motion": "H 63%, O 23%; turns H₂O groups"}, {"frequency_cm-1": 923, "symmetry": "Au", "allowed_in": "infrared", "gruneisen_parameter": 0.14, "slope_cm-1_per_GPa": 5.6, "kinetic_energy_and_motion": "O 62%, C 20%, H 18%; stretches C–C"}, {"frequency_cm-1": 925, "symmetry": "Ag", "allowed_in": "Raman", "gruneisen_parameter": 0.17, "slope_cm-1_per_GPa": 7.0, "kinetic_energy_and_motion": "O 55%, H 27%, C 18%"}, {"frequency_cm-1": 1350, "symmetry": "Bu", "allowed_in": "infrared", "gruneisen_parameter": 0.05, "slope_cm-1_per_GPa": 3.0, "kinetic_energy_and_motion": "O 56%, C 44%; stretches C–O symmetrically"}, {"frequency_cm-1": 1365, "symmetry": "Bg", "allowed_in": "Raman", "gruneisen_parameter": 0.07, "slope_cm-1_per_GPa": 4.1, "kinetic_energy_and_motion": "O 54%, C 45%; stretches C–O symmetrically"}, {"frequency_cm-1": 1462, "symmetry": "Ag", "allowed_in": "Raman", "gruneisen_parameter": 0.09, "slope_cm-1_per_GPa": 5.7, "kinetic_energy_and_motion": "C 62%, O 37%; stretches C–O symmetrically"}, {"frequency_cm-1": 1462, "symmetry": "Au", "allowed_in": "infrared", "gruneisen_parameter": 0.09, "slope_cm-1_per_GPa": 5.6, "kinetic_energy_and_motion": "C 63%, O 37%; stretches C–O symmetrically"}, {"frequency_cm-1": 1561, "symmetry": "Bu", "allowed_in": "infrared", "gruneisen_parameter": -0.13, "slope_cm-1_per_GPa": -9.2, "kinetic_energy_and_motion": "H 75%, C 16%; bends H₂O groups"}, {"frequency_cm-1": 1570, "symmetry": "Bg", "allowed_in": "Raman", "gruneisen_parameter": -0.14, "slope_cm-1_per_GPa": -10.1, "kinetic_energy_and_motion": "H 77%; bends H₂O groups"}, {"frequency_cm-1": 1596, "symmetry": "Ag", "allowed_in": "Raman", "gruneisen_parameter": -0.07, "slope_cm-1_per_GPa": -4.7, "kinetic_energy_and_motion": "H 89%; bends H₂O groups"}, {"frequency_cm-1": 1613, "symmetry": "Au", "allowed_in": "infrared", "gruneisen_parameter": 0.0, "slope_cm-1_per_GPa": -0.1, "kinetic_energy_and_motion": "H 70%, C 18%; bends H₂O groups"}, {"frequency_cm-1": 1633, "symmetry": "Ag", "allowed_in": "Raman", "gruneisen_parameter": 0.07, "slope_cm-1_per_GPa": 4.7, "kinetic_energy_and_motion": "C 67%, O 28%; stretches C–O antisymmetrically"}, {"frequency_cm-1": 1638, "symmetry": "Au", "allowed_in": "infrared", "gruneisen_parameter": 0.05, "slope_cm-1_per_GPa": 3.8, "kinetic_energy_and_motion": "C 52%, H 24%, O 24%; stretches C–O antisymmetrically"}, {"frequency_cm-1": 1656, "symmetry": "Bg", "allowed_in": "Raman", "gruneisen_parameter": 0.05, "slope_cm-1_per_GPa": 3.5, "kinetic_energy_and_motion": "C 63%, O 20%, H 17%; stretches C–O antisymmetrically"}, {"frequency_cm-1": 1660, "symmetry": "Bu", "allowed_in": "infrared", "gruneisen_parameter": 0.05, "slope_cm-1_per_GPa": 3.9, "kinetic_energy_and_motion": "C 61%, O 20%, H 19%; stretches C–O antisymmetrically"}, {"frequency_cm-1": 3444, "symmetry": "Bu", "allowed_in": "infrared", "gruneisen_parameter": -0.05, "slope_cm-1_per_GPa": -7.9, "kinetic_energy_and_motion": "H 96%; stretches O–H symmetrically"}, {"frequency_cm-1": 3445, "symmetry": "Bg", "allowed_in": "Raman", "gruneisen_parameter": -0.05, "slope_cm-1_per_GPa": -7.9, "kinetic_energy_and_motion": "H 96%; stretches O–H symmetrically"}, {"frequency_cm-1": 3446, "symmetry": "Ag", "allowed_in": "Raman", "gruneisen_parameter": -0.06, "slope_cm-1_per_GPa": -9.5, "kinetic_energy_and_motion": "H 96%; stretches O–H symmetrically"}, {"frequency_cm-1": 3481, "symmetry": "Au", "allowed_in": "infrared", "gruneisen_parameter": -0.08, "slope_cm-1_per_GPa": -12.3, "kinetic_energy_and_motion": "H 93%; stretches O–H antisymmetrically"}, {"frequency_cm-1": 3484, "symmetry": "Ag", "allowed_in": "Raman", "gruneisen_parameter": -0.09, "slope_cm-1_per_GPa": -14.5, "kinetic_energy_and_motion": "H 92%; stretches O–H antisymmetrically"}, {"frequency_cm-1": 3488, "symmetry": "Bu", "allowed_in": "infrared", "gruneisen_parameter": -0.1, "slope_cm-1_per_GPa": -15.4, "kinetic_energy_and_motion": "H 92%; stretches O–H antisymmetrically"}, {"frequency_cm-1": 3494, "symmetry": "Au", "allowed_in": "infrared", "gruneisen_parameter": -0.06, "slope_cm-1_per_GPa": -9.9, "kinetic_energy_and_motion": "H 96%; stretches O–H"}, {"frequency_cm-1": 3501, "symmetry": "Bg", "allowed_in": "Raman", "gruneisen_parameter": -0.09, "slope_cm-1_per_GPa": -13.5, "kinetic_energy_and_motion": "H 92%; stretches O–H antisymmetrically"}], "bulk_modulus_GPa": 23, "percent_change_of_axes_for_1_percent_of_volume": {"a": 0.91, "b": 0.03, "c": 0.36}}, "structure": {"cell": {"a": 11.032, "b": 5.413, "c": 9.4, "beta": 124.39}, "sites": [["Zn", "4e", 0, 0.0595, 0.25], ["H", "8f", 0.1687, 0.1533, 0.1446], ["H", "8f", 0.2309, 0.378, 0.6525], ["C", "8f", 0.0511, 0.4388, 0.8502], ["O", "8f", 0.0886, 0.2325, 0.9233], ["O", "8f", 0.0884, 0.3548, 0.4242], ["O", "8f", 0.1854, 0.052, 0.2404]], "relaxed_in": "r²SCAN+rVV10", "starting_structure": "a measured one from the Crystallography Open Database"}, "ground_state": {"method": "r²SCAN+rVV10", "program": "dft", "energy_above_hull_meV_per_atom": 36, "magnetic_order": "none"}, "notes_on_the_results": {"notes": ["The lines at 507, 752, 753, 850, 853, 861 and 872 cm⁻¹ move too unevenly on the two sides to have a single slope. Squeezing and stretching give Grüneisen parameters of −0.44 and −0.74 at 507 cm⁻¹; 1.43 and 0.81 at 752 cm⁻¹; 1.42 and 0.80 at 753 cm⁻¹; 0.51 and 0.19 at 850 cm⁻¹; 0.51 and 0.25 at 853 cm⁻¹; 0.69 and 0.38 at 861 cm⁻¹; 0.67 and 0.33 at 872 cm⁻¹. Any other figure for such a line is the mean of the two sides', and counts as no value.", "A separate calculation of its harmonic spectrum, by frozen waves, found no imaginary mode at its own wavevectors.", "The remaining notes are on the crystal's structure and ground state.", "Its volume ends 7% smaller and its cell's a ends 6% shorter than in the measured structure from which it began. The calculation leaves out thermal and zero-point expansion."]}, "run_times": {"this_property": ["r²SCAN+rVV10 relaxation in a fixed cell, 7 runs (26 atoms, 196 k-points): from 10 s (1 step) to 29 s (6 steps) on 16 vCPUs (AMD EPYC), summing to 2.2 min.", "r²SCAN+rVV10 finite-difference Γ-point phonons with their ground state, 3 runs (26 atoms, 48 k-points): 2.9 to 5.1 min each on 16 vCPUs (Intel Xeon), summing to 12 min.", "Together these used 3.8 vCPU-hours."]}}